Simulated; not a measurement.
{"formula": "Y2Co2In", "space_group": "Cmmm", "property": "magnetic moments under pressure", "method": {"name": "r²SCAN, from cells of slightly less and more volume with the shape and atoms relaxed, at 0 K", "program": "dft", "known_error": "In our tests of r²SCAN on three strongly magnetic metals, the net moment's fall with pressure was within 12% of the measured one in two of them, but three times too small in YFe₂, and in 29 crystals whose d ln m/d ln V was 1 or more, another meta-GGA found no magnetic order in half, and typically differed by a factor of two in the rest."}, "notes": ["The remaining notes are on the crystal's structure and ground state.", "r²SCAN puts the magnetic metals Cr, Fe and Co too low in energy beside many of their compounds, so one that has been made can seem unstable, most of all where that element is among its competing phases.", "r²SCAN can give a metal moments that are too large, or that the real one lacks, and can choose the wrong order."], "structure": {"cell": {"a": 3.805, "b": 13.941, "c": 3.968}, "sites": [["Y", "4i", 0, 0.1363, 0], ["Co", "4j", 0, 0.2909, 0.5], ["In", "2c", 0.5, 0, 0.5]], "relaxed_in": "r²SCAN", "starting_structure": "a calculated one, made by putting other elements into a structure from the Materials Project or the Crystallography Open Database and relaxing it with the learned potential PET-OMat"}, "values": {"log_moment_slope_with_log_volume": 0.92, "hydrostatic_bulk_modulus_GPa": 75.3}, "ground_state": {"method": "r²SCAN", "program": "dft", "energy_above_hull_meV_per_atom": 13, "magnetic_order": "antiferromagnetic"}, "notes_on_the_results": {"notes": ["With 2% less and more volume (steps of 0.02 in ln V), and the shape and atoms relaxed, in the same magnetic order, the pressure changes by +1.57 and −1.44 GPa, which is a bulk modulus of 75.3 GPa. Each 1% of volume changes a by 0.29%, b by 0.36% and c by 0.35%.", "The integral of the spin density's size, which is 0.84 μB per atom, changes by −1.89% when squeezed and by +1.81% when stretched, so d ln m/d ln V is 0.92."]}, "run_times": {"this_property": ["r²SCAN relaxation in a fixed cell, 8 runs (10 atoms, 540 k-points, spin-polarised): from 28 s (2 steps) to 1.9 min (4 steps) on 16 vCPUs, summing to 7.4 min."]}}